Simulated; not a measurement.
{"formula": "Y4FeCl4", "space_group": "C2/c", "property": "relaxed structure and formation energy", "method": {"name": "r²SCAN+rVV10", "program": "dft"}, "notes": ["A learned potential took the relaxation's first steps, and DFT finished it. No distortion of lower symmetry was looked for, except any that an order of spins or orbitals brings, so the crystal may be unstable against one.", "The hull is built from a list of measured and predicted phases of these elements, in the same method. Most of those were relaxed by a learned potential and then loosely by DFT, which in a few left the potential's cell as it was.", "In our tests the cohesive energies of 22 transition metals missed by 0.4 eV per atom on average, and a compound carries its elements' errors in proportion.", "A label such as Y1 counts that element's sites, in the structure's order.", "Our list of phases has no other structure of this formula, so none was compared.", "Its gap is called direct or indirect in the zone of the magnetic cell, which is twice as large as the crystal's primitive cell and folds its bands.", "Without a U, the gap in r²SCAN+rVV10 of a compound with moments on an open d shell can be several times too narrow.", "r²SCAN+rVV10 can choose the wrong magnetic order, or give one to a crystal that really has none."], "structure": {"cell": {"a": 11.958, "b": 11.843, "c": 6.491, "beta": 90.9}, "sites": [["Y", "8f", 0.0778, 0.1842, 0.4869], ["Y", "8f", 0.1811, 0.0773, 0.0078], ["Fe", "4e", 0, 0.9914, 0.25], ["Cl", "8f", 0.1211, 0.3035, 0.1048], ["Cl", "8f", 0.1947, 0.3853, 0.6059]], "relaxed_in": "r²SCAN+rVV10", "before_relaxation": {"source": "a guess, made by putting other elements into a known structure and scaling its cell", "space_group": "C2/c", "cell": {"a": 12.205, "b": 12.061, "c": 6.38, "beta": 90.88}, "sites": [["Y", "8f", 0.0755, 0.1756, 0.4897], ["Y", "8f", 0.174, 0.0758, 0.0107], ["Fe", "4e", 0, 0.9944, 0.25], ["Cl", "8f", 0.119, 0.3034, 0.0948], ["Cl", "8f", 0.1952, 0.3878, 0.5961]]}}, "values": {"formation_energy_eV_per_atom": -1.623, "energy_above_hull_meV_per_atom": 37, "cohesive_energy_eV_per_atom": 4.68, "band_gap_eV": 0.07, "gap_is_direct": false, "least_direct_gap_eV": 0.1, "density_g_per_cm3": 4.0, "volume_Å3_per_atom": 25.53, "magnetic_order": "antiferromagnetic", "kind_of_order_is_decided_in_this_method": true, "net_moment_μB_per_formula_unit": 0.0, "dimensions_of_bonding": 3, "is_polar": false, "nearest_neighbours_Å": {"Y–Cl": 2.82, "Y–Fe": 2.84}, "neighbours": {"Y1": "4 Cl (1 at 2.82, 1 at 2.86 and 2 at 2.91 Å), 2 Fe at 2.86 and 2.90 Å and 4 Y at 3.34 to 3.59 Å", "Y2": "4 Cl at 2.82 to 2.93 Å, 2 Fe at 2.84 and 2.88 Å and 3 Y (1 at 3.34, 1 at 3.35 and 1 at 3.59 Å)", "Fe": "8 Y at 2.84 to 2.90 Å and 2 Fe at 3.25 Å", "Cl1": "4 Y at 2.82 to 2.91 Å", "Cl2": "4 Y at 2.82 to 2.93 Å"}, "lowest_mixture_of_other_formulas": [{"formula": "Y2Cl3", "space_group": "C2/m", "share_of_atoms": 0.741, "formation_energy_eV_per_atom": -2.239, "structure_is_from": "the Materials Project"}, {"formula": "Y6Fe23", "space_group": "Fm-3m", "share_of_atoms": 0.14, "formation_energy_eV_per_atom": -0.012, "structure_is_from": "the Materials Project"}, {"formula": "Y", "share_of_atoms": 0.119}], "energy_above_that_mixture_meV_per_atom": 37}, "notes_on_the_results": {"notes": ["Through its 4 Cl, Y1 shares edges with 3 Y, and corners with 6 Y (Y–Cl–Y 71 to 153°). Through its 4 Cl, Y2 shares edges with 2 Y, and corners with 8 Y (Y–Cl–Y 71 to 153°). That count leaves out Fe.", "The formation energy is relative to hcp Y (ferromagnetic in r²SCAN+rVV10, unlike the real metal; the moments lower that metal by about 40 meV per Y atom), ferromagnetic bcc Fe and Cl₂ molecules."], "on_the_method": {"known_error": "On compounds with a large volume per atom in our tests, it missed measured formation enthalpies by 0.06 eV per atom and volumes by 1.7% on average. Its competing phases and elements may have used any of our builds. Put on one zero, their energies agreed within 0.13 meV per atom in nine of ten, but about one magnetic run in fifty ended in another state."}}, "run_times": {"relaxation_and_ground_state": ["The learned potential PET-OMat, first guess at the structure, which DFT may not use (18 atoms): 8 s on 4 vCPUs (Intel Xeon).", "r²SCAN+rVV10 single point, 22 runs: from 9 s (18 atoms, 24 k-points, spin-polarised) to 3.1 min (36 atoms, 108 k-points, spin-polarised) on 16 vCPUs, summing to 22 min.", "r²SCAN+rVV10 relaxation, 2 runs (18 atoms, spin-polarised): 72 s (90 k-points, 8 steps) and 2.0 min (200 k-points, 4 steps) on 16 vCPUs (Intel Xeon).", "r²SCAN+rVV10 single point with band energies, 3 runs (36 atoms, 108 k-points, spin-polarised): from 91 s (bands at 40 k-points) to 3.4 min (bands at 95 k-points) on 16 vCPUs (Intel Xeon), summing to 7.7 min.", "Together these used 8.7 vCPU-hours."]}}